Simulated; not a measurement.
{"series": "Responses to fields and strains: ZrO2 with 2 Nd on cation sites and 1 anion vacancy, in a cell of 32 formula units, as a (001) film", "what_changes": "the strain", "about": "These values are gathered from the members' own records, and the series may have further members that aren't given here. A pair of members is compared in the methods that have both. The methods disagree on it if two put it in opposite orders, each by more than any stated margin, and it's otherwise too close to tell if one is within that margin. Signs are counted likewise. A percentage is null where the mean size is within the margin. Agreement between methods doesn't show that they're right.", "quantities": [{"quantity": "the polar phase's static permittivity normal to the film", "methods_and_checks": ["DFT, for one domain at 0 K, from structures that the learned potential PET-MAD proposed. Each functional has its own relaxations. Against measurements, the static permittivity of stress-free cells in r²SCAN+rVV10 had errors of −31 to +145% (8 values) in HfO2 and its alloys and −11 to +27% (6 values) in ZrO2 and its alloys."], "members": [{"member": "-2%", "r²SCAN+rVV10": 29.9, "r²SCAN": 29.5, "PBEsol": 29.9, "LDA": 29.6}, {"member": "0%", "r²SCAN+rVV10": 28.7, "r²SCAN": 29.6, "PBEsol": 29.6, "LDA": 28.0}, {"member": "2%", "r²SCAN+rVV10": 30.6, "r²SCAN": 32.2, "PBEsol": 31.5, "LDA": 28.9}], "agreement": {"margin": 0.3, "all methods": {"on_each_member's_sign": {"agree": 3, "disagree": 0}, "on_each_pair's_order": {"agree": 1, "disagree": 1, "too_close_to_tell": 1}}, "r²SCAN against r²SCAN+rVV10": {"on_each_member's_sign": {"agree": 3, "disagree": 0}, "on_each_pair's_order": {"agree": 2, "disagree": 0, "too_close_to_tell": 1}, "mean_difference": 0.7, "mean_absolute_difference_as_percent_of_the_mean_size": 3.3, "mean_absolute_difference_in_changes_between_members_as_percent_of_their_mean_size": 105.3}, "PBEsol against r²SCAN+rVV10": {"on_each_member's_sign": {"agree": 3, "disagree": 0}, "on_each_pair's_order": {"agree": 2, "disagree": 0, "too_close_to_tell": 1}, "mean_difference": 0.6, "mean_absolute_difference_as_percent_of_the_mean_size": 2.0, "mean_absolute_difference_in_changes_between_members_as_percent_of_their_mean_size": 47.4}, "LDA against r²SCAN+rVV10": {"on_each_member's_sign": {"agree": 3, "disagree": 0}, "on_each_pair's_order": {"agree": 2, "disagree": 1}, "mean_difference": -0.9, "mean_absolute_difference_as_percent_of_the_mean_size": 3.0, "mean_absolute_difference_in_changes_between_members_as_percent_of_their_mean_size": 73.7}}}, {"quantity": "the polar phase's e33, in C/m²", "methods_and_checks": ["DFT, for one domain at 0 K, from structures that the learned potential PET-MAD proposed. Each functional has its own relaxations. Signs are for an axis along the polarisation, as counted from the fluorite structure. This quantity wasn't checked against measurements in HfO2 or ZrO2."], "members": [{"member": "-2%", "r²SCAN+rVV10": -1.26, "r²SCAN": -0.95, "PBEsol": -1.13, "LDA": -1.52}, {"member": "0%", "r²SCAN+rVV10": -1.72, "r²SCAN": -1.5, "PBEsol": -1.59, "LDA": -1.86}, {"member": "2%", "r²SCAN+rVV10": -2.25, "r²SCAN": -2.16, "PBEsol": -2.14, "LDA": -2.29}], "agreement": {"margin": 0.015, "all methods": {"on_each_member's_sign": {"agree": 3, "disagree": 0}, "on_each_pair's_order": {"agree": 3, "disagree": 0}}, "r²SCAN against r²SCAN+rVV10": {"on_each_member's_sign": {"agree": 3, "disagree": 0}, "on_each_pair's_order": {"agree": 3, "disagree": 0}, "mean_difference": 0.207, "mean_absolute_difference_as_percent_of_the_mean_size": 11.9, "mean_absolute_difference_in_changes_between_members_as_percent_of_their_mean_size": 22.2}, "PBEsol against r²SCAN+rVV10": {"on_each_member's_sign": {"agree": 3, "disagree": 0}, "on_each_pair's_order": {"agree": 3, "disagree": 0}, "mean_difference": 0.123, "mean_absolute_difference_as_percent_of_the_mean_size": 7.1, "mean_absolute_difference_in_changes_between_members_as_percent_of_their_mean_size": 2.0}, "LDA against r²SCAN+rVV10": {"on_each_member's_sign": {"agree": 3, "disagree": 0}, "on_each_pair's_order": {"agree": 3, "disagree": 0}, "mean_difference": -0.147, "mean_absolute_difference_as_percent_of_the_mean_size": 8.4, "mean_absolute_difference_in_changes_between_members_as_percent_of_their_mean_size": 22.2}}}, {"quantity": "the polar phase's d33 with its plane clamped, in pm/V", "methods_and_checks": ["DFT, for one domain at 0 K, from structures that the learned potential PET-MAD proposed. Each functional has its own relaxations. Signs are for an axis along the polarisation, as counted from the fluorite structure. This quantity wasn't checked against measurements in HfO2 or ZrO2."], "members": [{"member": "-2%", "r²SCAN+rVV10": -3.53, "r²SCAN": -2.6, "PBEsol": -3.17, "LDA": -4.08}, {"member": "0%", "r²SCAN+rVV10": -4.95, "r²SCAN": -4.26, "PBEsol": -4.69, "LDA": -5.32}, {"member": "2%", "r²SCAN+rVV10": -7.02, "r²SCAN": -6.74, "PBEsol": -6.89, "LDA": -7.19}], "agreement": {"margin": 0.05, "all methods": {"on_each_member's_sign": {"agree": 3, "disagree": 0}, "on_each_pair's_order": {"agree": 3, "disagree": 0}}, "r²SCAN against r²SCAN+rVV10": {"on_each_member's_sign": {"agree": 3, "disagree": 0}, "on_each_pair's_order": {"agree": 3, "disagree": 0}, "mean_difference": 0.633, "mean_absolute_difference_as_percent_of_the_mean_size": 12.3, "mean_absolute_difference_in_changes_between_members_as_percent_of_their_mean_size": 18.6}, "PBEsol against r²SCAN+rVV10": {"on_each_member's_sign": {"agree": 3, "disagree": 0}, "on_each_pair's_order": {"agree": 3, "disagree": 0}, "mean_difference": 0.25, "mean_absolute_difference_as_percent_of_the_mean_size": 4.8, "mean_absolute_difference_in_changes_between_members_as_percent_of_their_mean_size": 6.6}, "LDA against r²SCAN+rVV10": {"on_each_member's_sign": {"agree": 3, "disagree": 0}, "on_each_pair's_order": {"agree": 3, "disagree": 0}, "mean_difference": -0.363, "mean_absolute_difference_as_percent_of_the_mean_size": 7.0, "mean_absolute_difference_in_changes_between_members_as_percent_of_their_mean_size": 10.9}}}, {"quantity": "the monoclinic phase's static permittivity normal to the film, with its long axis (when stress-free) along the film's normal and its twofold axis in the film's plane", "methods_and_checks": ["DFT, for one domain at 0 K, from structures that the learned potential PET-MAD proposed. Each functional has its own relaxations. Against measurements, the static permittivity of stress-free cells in r²SCAN+rVV10 had errors of −31 to +145% (8 values) in HfO2 and its alloys and −11 to +27% (6 values) in ZrO2 and its alloys."], "members": [{"member": "-2%", "r²SCAN+rVV10": 16.8, "r²SCAN": 16.9, "PBEsol": 17.1, "LDA": 16.3}, {"member": "0%", "r²SCAN+rVV10": 17.0, "r²SCAN": 17.4, "PBEsol": 17.4, "LDA": 16.4}], "agreement": {"margin": 0.2, "all methods": {"on_each_member's_sign": {"agree": 2, "disagree": 0}, "on_each_pair's_order": {"agree": 0, "disagree": 0, "too_close_to_tell": 1}}, "r²SCAN against r²SCAN+rVV10": {"on_each_member's_sign": {"agree": 2, "disagree": 0}, "on_each_pair's_order": {"agree": 0, "disagree": 0, "too_close_to_tell": 1}, "mean_difference": 0.25, "mean_absolute_difference_as_percent_of_the_mean_size": 1.5, "mean_absolute_difference_in_changes_between_members_as_percent_of_their_mean_size": null}, "PBEsol against r²SCAN+rVV10": {"on_each_member's_sign": {"agree": 2, "disagree": 0}, "on_each_pair's_order": {"agree": 0, "disagree": 0, "too_close_to_tell": 1}, "mean_difference": 0.35, "mean_absolute_difference_as_percent_of_the_mean_size": 2.1, "mean_absolute_difference_in_changes_between_members_as_percent_of_their_mean_size": null}, "LDA against r²SCAN+rVV10": {"on_each_member's_sign": {"agree": 2, "disagree": 0}, "on_each_pair's_order": {"agree": 0, "disagree": 0, "too_close_to_tell": 1}, "mean_difference": -0.55, "mean_absolute_difference_as_percent_of_the_mean_size": 3.3, "mean_absolute_difference_in_changes_between_members_as_percent_of_their_mean_size": null}}}, {"quantity": "the tetragonal phase's static permittivity normal to the film, with its fourfold axis in the film's plane", "methods_and_checks": ["DFT, for one domain at 0 K, from structures that the learned potential PET-MAD proposed. Each functional has its own relaxations. Against measurements, the static permittivity of stress-free cells in r²SCAN+rVV10 had errors of −31 to +145% (8 values) in HfO2 and its alloys and −11 to +27% (6 values) in ZrO2 and its alloys."], "members": [{"member": "0%", "r²SCAN+rVV10": 52.8, "r²SCAN": 56.3, "PBEsol": 54.7, "LDA": 47.4}, {"member": "2%", "note": "In every method the tetragonal cell has distorted with the cell's own period, and only 8 to 11% of the Hf and Zr that could have eight bonds keep them. That can halve its permittivity.", "r²SCAN+rVV10": 38.8, "r²SCAN": 36.8}], "agreement": {"margin": 0.5, "all methods": {"on_each_member's_sign": {"agree": 2, "disagree": 0}, "on_each_pair's_order": {"agree": 1, "disagree": 0}}, "r²SCAN against r²SCAN+rVV10": {"on_each_member's_sign": {"agree": 2, "disagree": 0}, "on_each_pair's_order": {"agree": 1, "disagree": 0}, "mean_difference": 0.75, "mean_absolute_difference_as_percent_of_the_mean_size": 6.0, "mean_absolute_difference_in_changes_between_members_as_percent_of_their_mean_size": 39.3}}}]}